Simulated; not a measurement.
{"formula": "La5RuGe2", "space_group": "Pbam", "property": "electric field gradients and quadrupole couplings", "method": {"name": "r²SCAN", "program": "dft", "known_error": "In our tests on 74 crystals, 83 quadrupole couplings of various elements lay typically 10% from the measured ones, and within 25% four times in five, though small ones can be far off."}, "notes": ["The gradients are for atoms at rest. Vzz is the tensor's principal value of largest size. A coupling is the size of eQVzz/h, for the isotope's tabulated quadrupole moment Q (Stone, IAEA, INDC(NDS)-0833, 2021). A site's number counts its element's sites in the structure's order."], "caution": "Some of these results are doubtful; see the notes after them.", "structure": {"cell": {"a": 8.138, "b": 12.182, "c": 4.663}, "sites": [["La", "2a", 0, 0, 0], ["La", "4g", 0.1344, 0.2973, 0], ["La", "4h", 0.1959, 0.5707, 0.5], ["Ru", "2c", 0, 0.5, 0], ["Ge", "4h", 0.0817, 0.8307, 0.5]], "relaxed_in": "r²SCAN", "starting_structure": "a calculated one from the Alexandria database"}, "values": {"sites": {"La1": {"Vzz_1e21_V_per_m2": 23.2, "asymmetry": 0.24, "Vzz_axis": "at 88° to its shortest bond (to Ge)", "isotope": "139La", "quadrupole_coupling_size_MHz": 116, "highest_NQR_line_MHz": 24.6}, "La2": {"Vzz_1e21_V_per_m2": 20.1, "asymmetry": 0.21, "Vzz_axis": "towards a neighbouring Ru", "isotope": "139La", "quadrupole_coupling_size_MHz": 99.9, "highest_NQR_line_MHz": 21.3}, "La3": {"Vzz_1e21_V_per_m2": -8.14, "asymmetry": 0.07, "Vzz_axis": "towards a neighbouring Ge", "isotope": "139La", "quadrupole_coupling_size_MHz": 40.6, "highest_NQR_line_MHz": 8.69}, "Ru": {"Vzz_1e21_V_per_m2": 13.8, "asymmetry": 0.6, "isotope": "101Ru", "quadrupole_coupling_size_MHz": 154, "highest_NQR_line_MHz": 43.5}, "Ge": {"Vzz_1e21_V_per_m2": 3.35, "asymmetry": 0.11, "isotope": "73Ge", "quadrupole_coupling_size_MHz": 15.9, "highest_NQR_line_MHz": 2.64}}}, "ground_state": {"method": "r²SCAN", "program": "dft", "energy_above_hull_meV_per_atom": 11, "magnetic_order": "none"}, "notes_on_the_results": {"notes": ["At Ru and Ge, a coarser mesh of k-points may change the gradient by up to a quarter, or by 0.04 × 10²¹ V/m² where it is small.", "The remaining notes are on the crystal's structure and ground state.", "The crystal lies 11 meV per atom above another structure of this formula, one built by analogy with a form of Ce₅RuGe₂, in space group Pnma."]}, "run_times": {"this_property": ["r²SCAN single point with electric field gradients, 2 runs (16 atoms): 16 s (192 k-points) and 30 s (432 k-points) on 16 vCPUs (AMD EPYC)."]}}